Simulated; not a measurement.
{"formula": "CdZn3Se4", "space_group": "P-43m", "property": "point defect", "of": {"defect": "Se vacancy"}, "method": {"name": "DD-RSH-CAM supercell at one k-point, with the atoms held where r²SCAN left them after a search in PBEsol, and corrected for its size", "program": "VASP 6.6.1, with our DFT code for the band gap and the permittivities, and pydefect 0.10.1 for the correction", "known_error": "Seven anion vacancies' levels were 0.2 eV from measured ones on average."}, "notes": ["Only the nearest neighbours are listed, so longer bonds may be left out.", "The remaining notes are on the crystal's structure and ground state.", "The gap in r²SCAN is typically 20 to 30% too narrow, by our tests."], "caution": "The crystal's structure or ground state is in some doubt; see the notes after the results.", "values": {"host_band_gap_eV": 2.7, "stable_charges": [2, 0], "transition_levels": [{"charges": "+2/0", "above_valence_band_eV": 1.63, "below_conduction_band_eV": 1.07}]}, "structure": {"cell": {"a": 5.783}, "sites": [["Cd", "1a", 0, 0, 0], ["Zn", "3c", 0, 0.5, 0.5], ["Se", "4e", 0.2615, 0.2615, 0.2615]], "relaxed_in": "r²SCAN", "starting_structure": "a calculated one from the Materials Project"}, "ground_state": {"method": "r²SCAN", "program": "our DFT code", "energy_above_hull_meV_per_atom": 14, "magnetic_order": "none"}, "notes_on_the_results": {"notes": ["Charges from +2 to −4 were calculated, in a supercell of 48 atoms whose images lie 10.0 Å apart. There, at one mean-value k-point, away from Γ, VASP relaxed 19 defect structures with PBEsol, and then, with r²SCAN, the best at each charge that the defect held. A relaxation stops, often at its first step in the second functional, once it is predicted to gain under 4 meV more in the first or 8 meV in the second, and that gain is counted. One that runs out of steps may have up to 50 meV left. The size correction (after Kumagai and Oba) uses a static permittivity of 9.7.", "VASP then ran DD-RSH-CAM on five of the defect's structures and on the perfect cell, with the atoms held. Those are the states that were stable in r²SCAN or might become so, and the hybrid hasn't tested any other charge. The valence-band top is the perfect cell's highest level, moved by r²SCAN's step from its k-point to the true top, and the gap of 2.7 eV is DD-RSH-CAM's by our DFT code. DD-RSH-CAM's share of exact exchange falls from 100% at short range to 16% at long range, which is the inverse of the crystal's electronic permittivity, and is half way between at 0.4 Å.", "As the Fermi level rises through the gap, the defect's charge goes from +2 to 0. (+2/0) lies 1.63 eV above the valence-band top and 1.07 eV below the conduction-band bottom. It takes more than one electron at once (negative U), and there the charge +1 lies 0.31 eV higher. No negative state was found to be stable in the gap (though the crossing (0/−2) lies only 0.09 eV inside the conduction band).", "Counting from the valence-band top, the study from r²SCAN's energies, in HSE06's gap of 2.1 eV, has (+2/0) at 1.21 eV. That puts (+2/0) 0.89 eV below HSE06's conduction-band bottom.", "At a charge of +2, its 3 nearest Zn (at first 2.47 Å away) move about 0.6 Å outwards, and its nearest Cd (at first 2.62 Å away) moves about 0.5 Å outwards. At a charge of 0, one Cd atom nearby moves 1.0 Å towards the site, and then has 1 Zn at 2.66 Å and 3 Se at 2.83 to 2.97 Å.", "The remaining notes are on the crystal's structure and ground state.", "Learned potentials relaxed some other structures of this formula and put them higher, and DFT didn't calculate them, so one may still be lower."]}, "run_times": {"this_property": ["Our DFT code, r²SCAN DFPT permittivity and Born charges with their ground state (8 atoms, 5×5×5 k-mesh, 7×7×7 k-mesh for the density and further k-points of its own for the field's response): 71 s on 4 vCPUs (AMD EPYC).", "Our DFT code, RPA@r²SCAN dielectric matrix at one q-point with its ground state (8 atoms, 4 k-points, 807 empty bands, 150 eV screening cutoff): 13 s on 16 vCPUs (AMD EPYC).", "Our DFT code, DD-RSH-CAM single point (8 atoms, 54 k-points): 25 s on 16 vCPUs (AMD EPYC).", "Our DFT code, r²SCAN single point (8 atoms, 54 k-points): 6 s on 4 vCPUs (Intel Xeon).", "Our DFT code, HSE06 single point (8 atoms, 54 k-points): 16 s on 16 vCPUs (Intel Xeon).", "Our DFT code, r²SCAN single point with band energies (8 atoms, 5×5×5 k-mesh, bands at 4 k-points): 6 s on 4 vCPUs (Intel Xeon).", "Our DFT code, r²SCAN DFPT Γ-point phonons, permittivity and Born charges with their ground state (8 atoms, 5×5×5 k-mesh, 7×7×7 k-mesh for the density and further k-points of its own for the field's response): 54 s on 16 vCPUs (Intel Xeon).", "pydefect, finite-size charge corrections, 26 runs: 2 to 5 s each on 4 vCPUs, summing to 62 s.", "Its runs, timed or not, include those on the perfect crystal, and the semilocal search for the defect's structures."]}}